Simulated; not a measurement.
{"formula": "Ba2ZrS4", "space_group": "I4/mmm", "property": "relaxed structure and ground state", "method": {"name": "LAK", "program": "VASP 6.6.1", "in_general": "The crystal is relaxed with density functional theory in VASP, a plane-wave PAW code, using LAK, a meta-GGA functional, with spin. DFT starts from a learned potential's guess (PET-MAD or PET-OMat) where that lies near the starting structure, and from the starting structure too where the guess goes far. A few collinear magnetic orders are tried wherever a moment survives, and the relaxation keeps the starting symmetry unless such an order lowers it. All this is at 0 K, for perfectly ordered crystals, without zero-point energy, spin–orbit coupling, a Hubbard U or long-range dispersion forces. VASP gives the energies, forces and stresses, and our own optimiser moves the atoms and the cell, with the stress corrected for the finite cutoff."}, "values": {"volume_Å3_per_atom": 28.77, "density_g_per_cm3": 4.07, "formation_energy_eV_per_atom": -2.217, "band_gap_eV": 1.18, "least_direct_gap_eV": 1.38, "magnetic_order": "none"}, "structure": {"cell": {"a": 5.022, "c": 15.969}, "sites": [["Ba", "4e", 0, 0, 0.3572], ["Zr", "2a", 0, 0, 0], ["S", "4c", 0, 0.5, 0], ["S", "4e", 0, 0, 0.1631]], "relaxed_in": "LAK", "starting_structure": "a calculated one from the Materials Project", "before_relaxation": {"space_group": "I4/mmm", "cell": {"a": 4.989, "c": 15.881}, "sites": [["Ba", "4e", 0, 0, 0.3582], ["Zr", "2a", 0, 0, 0], ["S", "4c", 0, 0.5, 0], ["S", "4e", 0, 0, 0.1627]]}}, "notes_on_the_results": {"notes": ["Relaxed Ba₂ZrS₄: space group I4/mmm, 7 atoms in the primitive cell, 28.77 Å³ per atom, 4.07 g/cm³", "Neighbours: Ba has 9 S (1 at 3.10, 4 at 3.39 and 4 at 3.57 Å). Zr has 6 S (4 at 2.51 and 2 at 2.60 Å) [ZrS₆ octahedron]. S1 has 2 Zr at 2.51 Å (180° apart) and 4 Ba at 3.39 Å. S2 has 1 Zr at 2.60 Å and 5 Ba (1 at 3.10 and 4 at 3.57 Å).", "Formation energy: −2.217 eV per atom, from bcc Ba (space group Im-3m), hcp Zr (space group P6_3/mmc) and orthorhombic S₈ (space group Fddd).", "Magnetism: no moments survive from a start with parallel spins.", "Band gap (LAK): 1.18 eV, indirect, from the zone-boundary point k = (0.5, 0.5, 0) to Γ. The least direct gap is 1.38 eV, at Γ. Here k is in the reciprocal axes of the conventional cell."]}, "run_times": {"this_calculation": ["VASP, LAK single point, 2 runs (7 atoms): 2.2 min (100 k-points) and 2.3 min (32 k-points, spin-polarised, light settings) on 4 vCPUs (AMD EPYC).", "The learned potential PET-OMat, finite-difference Hessian to precondition DFT's relaxation (7 atoms): 9 s on 4 vCPUs (Intel Xeon).", "VASP, LAK relaxation (7 atoms, 32 k-points, 3 steps): 5.8 min on 4 vCPUs (AMD EPYC).", "VASP, LAK single point with band energies (7 atoms, 75 k-points, bands at 42 k-points): 7.3 min on 4 vCPUs (AMD EPYC).", "Together these used 71 vCPU-minutes."]}}